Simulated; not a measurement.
{"formula": "ScRhAu2", "space_group": "I4/mmm", "property": "Bader charges", "method": {"name": "r²SCAN, with Bader's analysis of the density", "program": "our DFT code", "known_error": "In our tests on over 100 crystals, our DFT code's and VASP's mean charges of an element differed by 0.01 e in the median, and by about 0.3 e at most, in perchlorates, where our DFT code's match a calculation with all the electrons."}, "notes": ["A Bader charge is not an oxidation state: in a salt it's usually smaller, and in an alloy it also counts how the atoms share the space.", "Our own script averages the atoms' charges, and gives any maximum of the density on a bond between two like atoms of a non-metal or metalloid to those atoms.", "Electrons between the atoms, as in an electride, count as an atom's unless the density has a maximum there.", "The values leave out spin–orbit coupling."], "structure": {"cell": {"a": 3.918, "c": 8.668}, "sites": [["Sc", "2a", 0, 0, 0], ["Rh", "2b", 0, 0, 0.5], ["Au", "4d", 0, 0.5, 0.25]], "relaxed_in": "r²SCAN", "starting_structure": "a calculated one from the Alexandria database"}, "values": {"mean_charges_e": {"Sc": 1.67, "Rh": -0.52, "Au": -0.57}, "mean_basin_volumes_Å3": {"Sc": 9.9, "Rh": 18.1, "Au": 19.3}}, "ground_state": {"method": "r²SCAN", "program": "our DFT code", "energy_above_hull_meV_per_atom": 50, "magnetic_order": "none"}, "notes_on_the_results": {"notes": ["The remaining notes are on the crystal's structure and ground state.", "The crystal lies 50 meV per atom above another structure of this formula, one from OQMD in space group P4/mmm."]}, "run_times": {"this_property": ["Our DFT code, r²SCAN single point with Bader charges (4 atoms, 3,200 k-points): 33 s on 4 vCPUs (Intel Xeon)."]}}